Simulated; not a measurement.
{"formula": "AgHf2(PO4)3", "space_group": "R-3c", "property": "refractive index and optical absorption", "method": {"name": "r²SCAN by independent particles, moved to HSE06's gap, without excitons, local fields, phonons or spin–orbit coupling", "program": "dft", "known_error": "In our tests on 54 crystals with direct gaps over 1.2 eV, it missed the refractive index measured below the gap by 3% on average, while Abbe numbers were about a quarter too high, and absorption near the edge was often only half the measured."}, "notes": ["The remaining notes are on the crystal's structure and ground state.", "r²SCAN puts Cu's and Ag's filled d levels too high, so such a compound's gap is typically 0.8 to 1.5 eV too narrow, and can close."], "caution": "Some of these results are doubtful; see the notes after them.", "structure": {"cell": {"a": 8.83, "c": 22.731}, "sites": [["Ag", "6b", 0, 0, 0], ["Hf", "12c", 0, 0, 0.1451], ["P", "18e", 0.2895, 0, 0.25], ["O", "36f", 0.0177, 0.2, 0.195], ["O", "36f", 0.0247, 0.195, 0.9121]], "relaxed_in": "r²SCAN", "starting_structure": "a calculated one from the Materials Cloud three-dimensional crystals database, as copied in the data set Massive Atomic Diversity"}, "values": {"refractive_index_at_long_wavelengths": 1.67, "electronic_permittivity": 2.8, "refractive_index_at_589_nm": 1.69, "refractive_index_at_589_nm_by_polarisation": {"across c": 1.68, "along c": 1.71}, "birefringence_at_long_wavelengths": 0.027, "birefringence_at_589_nm": 0.029, "abbe_number": 59, "onset_of_direct_absorption_at_1_per_μm_eV": 6.68, "onset_above_band_gap_eV": 0.92, "onset_of_direct_absorption_at_10_per_μm_eV": 7.14, "direct_absorption_at_589_nm_per_μm": 0, "efficiency_of_an_ideal_solar_cell_0.5_μm_thick_by_direct_absorption_percent": 0.0}, "ground_state": {"method": "r²SCAN", "program": "dft", "energy_above_hull_meV_per_atom": 0, "magnetic_order": "none"}, "notes_on_the_results": {"notes": ["Every transition is moved up by 1.40 eV, which makes the least direct gap 5.77 eV, as in HSE06. That is also its band gap.", "The transition across r²SCAN's least direct gap, at Γ, is forbidden or nearly so: its Kane energy 2|p|²/m is under 0.01 eV. The first transition at that point whose mean Kane energy is 1 eV or more lies 1.85 eV higher.", "Direct absorption that is under 1 per μm, but can still matter in a thick piece, begins at the least direct gap of 5.77 eV.", "Some polarisation reaches 1 per μm at 6.42 eV, and at 6.79 eV all of them do, a spread of 0.36 eV. By axis, it is first reached at 6.67 eV across c and 6.42 eV along c. In between, the strongest absorption falls back to 0.78 per μm, at 6.62 eV.", "Up to 13 eV, the mean ε₂, smoothed, has peaks of 3.5 at 8.6 eV and 2.3 at 10.0 eV.", "Spin–orbit coupling, which is left out, narrows the least direct gap by 0.07 eV, and may move the onsets by as much.", "The onsets share the error of HSE06's gap. In our tests on crystals other than halides to which it gave 4 to 6 eV, HSE06 missed 14 measured band gaps by 0.4 eV on average, nearly always too narrow, and 28 edges of absorption by as much, either way."]}, "run_times": {"this_property": ["HSE06 single point with band energies (36 atoms, 16 k-points, bands at 2 k-points): 41 s on 16 vCPUs (AMD EPYC).", "r²SCAN single point with independent-particle optics, 2 runs (36 atoms, 50 k-points): 40 s (1 k-point for the optics, 83 empty bands) and 15 min (129 empty bands) on 4 vCPUs (AMD EPYC).", "Together these used 73 vCPU-minutes."]}}